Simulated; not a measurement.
{"material": "amorphous Ho₂O₃ on monolayer MoS₂", "family": "amorphous insulators on monolayer channels", "design": {"channel": "MoS2", "host": "Ho", "guest": null, "share": 0.3, "nitrogen": 0}, "what": "one periodic stack of partly crystallised Ho₂O₃ and monolayer MoS₂, with two interfaces", "formula": "Ho42Mo12H8O67S24", "method": "A stack is periodic, with one perfect trigonal prismatic sheet of 12 formula units between the two faces of a film of the insulator. The film was melted and quenched alone by the learned potential PET-MAD, with every mass set to 25 u, and four hydrogens on each face, which extra anions balance (two H₂O in an oxide). Restraints kept it within 21 Å, the anions apart, and each hydrogen on an anion near its face. That potential, with D3's dispersion, laid the sheet on the film and set the stack's height. Then r²SCAN+rVV10 relaxed its atoms for up to about eight steps at Γ, and r²SCAN at one other k-point lined up the sheet and the film's middle by the potentials at their atoms. The insulator's edges are medians over 6 cells of the glass alone, which PET-MAD quenched and r²SCAN relaxed. They are from PBE0 with 1/ε∞ of exact exchange, in one snapshot of PET-MAD's zero-point and 300 K vibrations. The sheet is cut from the 2H crystal, as r²SCAN+rVV10 relaxes that. Its edges are the free sheet's in HSE06, each moved as spin–orbit coupling moves r²SCAN's. The code is our DFT code, but for the crystal, the spin–orbit shifts and the glass's ε∞, which are VASP's.", "check_against_measurements": {"summary": "This method failed its check, against 20 barriers for holes by photoemission on MoS₂ and WS₂ of one or more layers. A change of insulator was 1.31 eV off (root mean square), where 0.5 was allowed and predicting no change gives 1.28. The values were 1.0 eV off, and the worst, one each of TiO₂ and ZnO, 2.5 eV. Three changes of channel on silica were 0.95 eV off, against 0.57. Six conduction edges by internal photoemission were from 0.4 eV too low to 1.4 eV too high. These figures are from before hydrogen was tethered to the anions in the melt. The channel's gap, which the barrier for electrons subtracts, is unchecked, as are the density, the permittivity and the bonds.", "properties": {}}, "known_limit": "Where our DFT code holds a lanthanide's 4f shell in the core, it uses pslibrary's PAW files with an added f projector. That projector was set by agreement with VASP, so a repeat in VASP isn't wholly independent.", "caveats": ["The barriers rest on the dipoles of the film's faces, which the potential and the assumed amount of hydrogen set, and the standard errors leave that out. The potential feels no long-range field, and nothing keeps a film unpolarised. So a stack's barriers are for the film's middle, between faces whose own can differ by 2 eV. An insulator that is grown on a sheet may meet it quite differently, and its screening of the sheet's gap isn't included.", "A stack has a gap if r²SCAN gives it over 0.3 eV at its one k-point. The others are averaged in, and the mean is unsound if they are the majority.", "The learned potential treated Ho as Y. DFT has Ho with its 4f shell in the core, so the edges leave out any 4f levels.", "By our own rule, a cell is partly crystallised if its cations' strongest Bragg peak is over half a perfect crystal's. Glassy ones have 0.15 to 0.4 of it, and some lie between.", "The hybrid's gaps of these glasses can miss those of real films by about 2 eV either way. Silica's is 9.9 eV against a measured 8.9 (Afanas'ev and Stesmans, 2000).", "The quick quench leaves defects in some films, such as molecules of water, or silicon with under four anions."], "this_stack": {"electron_barrier_ev": 3.495, "hole_barrier_ev": -0.34, "r2scan_gap_at_one_k_point_ev": 0.829}, "mean_of_all_stacks": {"electron_barrier_ev": 3.129, "hole_barrier_ev": 0.026, "percent_with_a_gap": 100.0}, "partly_crystallised": true, "strongest_bragg_peak_of_the_cations": 0.544, "closest_pair_across_without_hydrogen": {"atoms": "S–O", "angstrom": 2.99}, "hydrogens_on_no_anion": 0, "oxygens_with_two_or_more_hydrogens": 0, "quench_ps": 14.7, "structure_from_learned_potential": {"lattice_angstrom": [[11.0, 0.0, 0.0], [-5.5, 9.526, 0.0], [0.0, 0.0, 25.124]], "sites_fractional": [["Mo", 0.1894, 0.6787, 0.0652], ["S", 0.8546, 0.3437, 0.003], ["S", 0.8543, 0.3414, 0.1259], ["Mo", 0.3555, 0.0122, 0.0654], ["S", 0.0228, 0.679, 0.0032], ["S", 0.025, 0.683, 0.1257], ["Mo", 0.1884, 0.1791, 0.065], ["S", 0.8543, 0.8441, 0.0036], ["S", 0.8567, 0.8453, 0.1276], ["Mo", 0.3557, 0.5121, 0.0658], ["S", 0.0209, 0.177, 0.0032], ["S", 0.0215, 0.1778, 0.1272], ["Mo", 0.5235, 0.845, 0.066], ["S", 0.1878, 0.5109, 0.0042], ["S", 0.187, 0.5114, 0.1272], ["Mo", 0.5226, 0.3451, 0.0653], ["S", 0.1886, 0.0127, 0.0034], ["S", 0.188, 0.0129, 0.1268], ["Mo", 0.6901, 0.6781, 0.0662], ["S", 0.3566, 0.3467, 0.0032], ["S", 0.3564, 0.3458, 0.1267], ["Mo", 0.8553, 0.0108, 0.0655], ["S", 0.5249, 0.6788, 0.0047], ["S", 0.5229, 0.6785, 0.128], ["Mo", 0.6878, 0.1768, 0.0649], ["S", 0.3574, 0.8451, 0.0038], ["S", 0.3559, 0.8458, 0.1275], ["Mo", 0.855, 0.5109, 0.065], ["S", 0.5217, 0.1786, 0.0034], ["S", 0.5221, 0.1783, 0.1274], ["Mo", 0.0218, 0.8466, 0.0647], ["S", 0.6886, 0.5118, 0.0035], ["S", 0.6882, 0.5108, 0.1274], ["Mo", 0.0209, 0.3429, 0.0651], ["S", 0.6886, 0.0104, 0.0035], ["S", 0.6896, 0.012, 0.1275], ["O", 0.8331, 0.5871, 0.7379], ["Ho", 0.2102, 0.1293, 0.6258], ["O", 0.2177, 0.1584, 0.3481], ["O", 0.4488, 0.8836, 0.5793], ["O", 0.2357, 0.2604, 0.2483], ["Ho", 0.8701, 0.9548, 0.5694], ["O", 0.1295, 0.7131, 0.6755], ["O", 0.7662, 0.0579, 0.6154], ["Ho", 0.6048, 0.5861, 0.5676], ["Ho", 0.8343, 0.4789, 0.5411], ["O", 0.258, 0.0463, 0.5575], ["O", 0.8845, 0.5192, 0.3251], ["Ho", 0.234, 0.6821, 0.6006], ["O", 0.887, 0.4909, 0.628], ["Ho", 0.4363, 0.0111, 0.263], ["Ho", 0.6201, 0.3314, 0.6686], ["O", 0.5825, 0.3799, 0.3844], ["O", 0.6305, 0.5675, 0.8223], ["O", 0.7475, 0.6799, 0.3977], ["O", 0.0022, 0.937, 0.6426], ["O", 0.9005, 0.3833, 0.795], ["O", 0.4929, 0.2176, 0.292], ["Ho", 0.1084, 0.8724, 0.5043], ["O", 0.8778, 0.1107, 0.771], ["O", 0.144, 0.4531, 0.6153], ["Ho", 0.8294, 0.5383, 0.4027], ["O", 0.7334, 0.2028, 0.3783], ["Ho", 0.411, 0.3629, 0.3102], ["Ho", 0.7128, 0.3834, 0.2771], ["O", 0.4102, 0.5302, 0.3611], ["Ho", 0.4116, 0.7349, 0.3511], ["O", 0.8477, 0.2806, 0.5436], ["O", 0.6346, 0.46, 0.504], ["O", 0.0876, 0.3389, 0.4617], ["O", 0.6083, 0.0377, 0.8478], ["O", 0.7939, 0.2769, 0.6922], ["Ho", 0.7581, 0.4653, 0.8127], ["Ho", 0.7785, 0.8722, 0.4387], ["O", 0.9042, 0.6795, 0.8601], ["O", 0.0536, 0.1781, 0.5827], ["O", 0.8742, 0.965, 0.2795], ["Ho", 0.4817, 0.7982, 0.5029], ["O", 0.6003, 0.2682, 0.5866], ["Ho", 0.4415, 0.2352, 0.5219], ["O", 0.5834, 0.2811, 0.7697], ["O", 0.1977, 0.6861, 0.3302], ["Ho", 0.7586, 0.7412, 0.3142], ["Ho", 0.9263, 0.2779, 0.6207], ["O", 0.429, 0.4568, 0.7413], ["O", 0.3407, 0.7601, 0.4328], ["O", 0.2115, 0.9184, 0.2543], ["Ho", 0.4192, 0.5287, 0.8303], ["Ho", 0.0641, 0.3101, 0.7853], ["O", 0.9132, 0.086, 0.3985], ["O", 0.1654, 0.4964, 0.7344], ["O", 0.9744, 0.9638, 0.4885], ["O", 0.2287, 0.7778, 0.8059], ["Ho", 0.1383, 0.158, 0.4274], ["O", 0.2972, 0.5986, 0.5265], ["O", 0.3709, 0.3755, 0.5918], ["Ho", 0.6296, 0.0976, 0.5559], ["O", 0.0474, 0.72, 0.4332], ["Ho", 0.2948, 0.4458, 0.6735], ["Ho", 0.4081, 0.8342, 0.8583], ["O", 0.5892, 0.6906, 0.4816], ["Ho", 0.1963, 0.8644, 0.3765], ["O", 0.6597, 0.5504, 0.6524], ["Ho", 0.7749, 0.0591, 0.3275], ["O", 0.9966, 0.8161, 0.3229], ["O", 0.7021, 0.1592, 0.2571], ["O", 0.519, 0.9579, 0.719], ["O", 0.7138, 0.9953, 0.494], ["O", 0.8988, 0.4431, 0.4602], ["O", 0.2899, 0.95, 0.8883], ["O", 0.6476, 0.7903, 0.583], ["O", 0.4901, 0.8338, 0.2654], ["O", 0.0871, 0.6674, 0.5372], ["O", 0.3315, 0.3218, 0.4739], ["Ho", 0.8543, 0.2217, 0.4538], ["O", 0.3883, 0.2038, 0.6806], ["Ho", 0.5232, 0.1588, 0.3946], ["Ho", 0.2072, 0.3708, 0.5379], ["O", 0.8503, 0.7054, 0.5639], ["Ho", 0.0546, 0.683, 0.2741], ["O", 0.3936, 0.6737, 0.6636], ["O", 0.5552, 0.145, 0.4805], ["O", 0.2466, 0.0221, 0.4401], ["O", 0.3687, 0.6377, 0.8971], ["O", 0.6537, 0.8519, 0.361], ["O", 0.6262, 0.5291, 0.2781], ["Ho", 0.6884, 0.1363, 0.7623], ["Ho", 0.909, 0.7013, 0.6455], ["Ho", 0.0989, 0.0337, 0.2797], ["Ho", 0.5953, 0.8717, 0.6537], ["O", 0.1404, 0.2251, 0.7071], ["O", 0.1252, 0.0035, 0.7755], ["Ho", 0.319, 0.7495, 0.7326], ["Ho", 0.6462, 0.6265, 0.7348], ["O", 0.2442, 0.3157, 0.8238], ["O", 0.4253, 0.9636, 0.3468], ["Ho", 0.9611, 0.0038, 0.7244], ["Ho", 0.1076, 0.8583, 0.8345], ["Ho", 0.5182, 0.5068, 0.4318], ["O", 0.7461, 0.8341, 0.7048], ["Ho", 0.1364, 0.581, 0.4633], ["O", 0.4474, 0.7194, 0.7952], ["O", 0.8896, 0.5158, 0.2219], ["Ho", 0.3352, 0.223, 0.7607], ["Ho", 0.9715, 0.5003, 0.7134], ["H", 0.5014, 0.7889, 0.2345], ["H", 0.2453, 0.2915, 0.212], ["H", 0.7401, 0.1471, 0.2242], ["H", 0.8795, 0.5201, 0.1843], ["H", 0.3132, 0.01, 0.9188], ["H", 0.6904, 0.0546, 0.8691], ["H", 0.8214, 0.6881, 0.8652], ["H", 0.3315, 0.6006, 0.9315]]}, "structure_after_r2scan": {"lattice_angstrom": [[11.0, 0.0, 0.0], [-5.5, 9.526, 0.0], [0.0, 0.0, 25.124]], "sites_fractional": [["Mo", 0.2177, 0.6987, 0.0663], ["S", 0.8839, 0.3643, 0.0031], ["S", 0.8833, 0.3622, 0.1272], ["Mo", 0.3836, 0.0314, 0.0658], ["S", 0.0517, 0.6985, 0.0036], ["S", 0.0512, 0.699, 0.128], ["Mo", 0.2174, 0.1986, 0.0656], ["S", 0.8844, 0.8647, 0.0036], ["S", 0.8846, 0.8648, 0.1283], ["Mo", 0.385, 0.5322, 0.0661], ["S", 0.0503, 0.1975, 0.0034], ["S", 0.0505, 0.1977, 0.1281], ["Mo", 0.5509, 0.8645, 0.0663], ["S", 0.2167, 0.5312, 0.0048], ["S", 0.2169, 0.5307, 0.1283], ["Mo", 0.5505, 0.3645, 0.0653], ["S", 0.2171, 0.0321, 0.0037], ["S", 0.2174, 0.0324, 0.1282], ["Mo", 0.7178, 0.6985, 0.0658], ["S", 0.3841, 0.3658, 0.0033], ["S", 0.3851, 0.3653, 0.1276], ["Mo", 0.8843, 0.0311, 0.0659], ["S", 0.5518, 0.6987, 0.004], ["S", 0.5515, 0.6983, 0.1286], ["Mo", 0.717, 0.1973, 0.0652], ["S", 0.3846, 0.8643, 0.004], ["S", 0.3844, 0.8658, 0.1286], ["Mo", 0.8843, 0.531, 0.0655], ["S", 0.5499, 0.1974, 0.0032], ["S", 0.5509, 0.1982, 0.1279], ["Mo", 0.0512, 0.8653, 0.0658], ["S", 0.7178, 0.5318, 0.0033], ["S", 0.7159, 0.5309, 0.1271], ["Mo", 0.0499, 0.3636, 0.0657], ["S", 0.7171, 0.0301, 0.0035], ["S", 0.7179, 0.0318, 0.128], ["O", 0.8219, 0.5753, 0.734], ["Ho", 0.1989, 0.1222, 0.6251], ["O", 0.2148, 0.172, 0.3515], ["O", 0.4368, 0.8733, 0.5785], ["O", 0.2398, 0.2518, 0.2486], ["Ho", 0.8616, 0.9455, 0.5728], ["O", 0.1165, 0.7014, 0.6739], ["O", 0.7531, 0.0485, 0.614], ["Ho", 0.598, 0.5815, 0.5671], ["Ho", 0.8148, 0.4632, 0.5421], ["O", 0.2428, 0.04, 0.5567], ["O", 0.8825, 0.5322, 0.3309], ["Ho", 0.2236, 0.6726, 0.5997], ["O", 0.8747, 0.4807, 0.6269], ["Ho", 0.4261, 0.0072, 0.2701], ["Ho", 0.6097, 0.324, 0.667], ["O", 0.5815, 0.3824, 0.3833], ["O", 0.6234, 0.5621, 0.8177], ["O", 0.7414, 0.6792, 0.4014], ["O", 0.9932, 0.929, 0.6423], ["O", 0.8916, 0.376, 0.7909], ["O", 0.4871, 0.2144, 0.2974], ["Ho", 0.0871, 0.8618, 0.5069], ["O", 0.8672, 0.1043, 0.7667], ["O", 0.1313, 0.4437, 0.6144], ["Ho", 0.8205, 0.5371, 0.4084], ["O", 0.7264, 0.2023, 0.3785], ["Ho", 0.4075, 0.3619, 0.3126], ["Ho", 0.7094, 0.3813, 0.2872], ["O", 0.41, 0.5316, 0.3615], ["Ho", 0.4059, 0.7294, 0.3523], ["O", 0.8313, 0.2678, 0.543], ["O", 0.6245, 0.4545, 0.5027], ["O", 0.0745, 0.3299, 0.4643], ["O", 0.6042, 0.0279, 0.8433], ["O", 0.7816, 0.2681, 0.6892], ["Ho", 0.7493, 0.4567, 0.8079], ["Ho", 0.7641, 0.8681, 0.4412], ["O", 0.8968, 0.6712, 0.8549], ["O", 0.0423, 0.1709, 0.5842], ["O", 0.8709, 0.9606, 0.2833], ["Ho", 0.4659, 0.7876, 0.5025], ["O", 0.5921, 0.2632, 0.5852], ["Ho", 0.4287, 0.23, 0.5234], ["O", 0.5755, 0.2747, 0.7661], ["O", 0.1998, 0.6918, 0.3262], ["Ho", 0.7585, 0.7374, 0.3191], ["Ho", 0.9125, 0.2676, 0.6187], ["O", 0.4198, 0.4491, 0.7384], ["O", 0.3207, 0.7475, 0.4322], ["O", 0.204, 0.9209, 0.253], ["Ho", 0.4122, 0.523, 0.824], ["Ho", 0.0548, 0.302, 0.7815], ["O", 0.9013, 0.0795, 0.4001], ["O", 0.156, 0.4874, 0.7315], ["O", 0.9548, 0.9545, 0.4918], ["O", 0.2214, 0.771, 0.8021], ["Ho", 0.1268, 0.1512, 0.4299], ["O", 0.2836, 0.5892, 0.5269], ["O", 0.3597, 0.3655, 0.5912], ["Ho", 0.6149, 0.0873, 0.5546], ["O", 0.0348, 0.7083, 0.4376], ["Ho", 0.2832, 0.4383, 0.6716], ["Ho", 0.4042, 0.8272, 0.8508], ["O", 0.5751, 0.683, 0.4815], ["Ho", 0.1921, 0.8499, 0.3842], ["O", 0.6506, 0.541, 0.6497], ["Ho", 0.7657, 0.0517, 0.33], ["O", 0.0023, 0.8229, 0.3286], ["O", 0.6898, 0.1557, 0.2608], ["O", 0.5085, 0.948, 0.7173], ["O", 0.6903, 0.9879, 0.4914], ["O", 0.8865, 0.4335, 0.4629], ["O", 0.28, 0.9316, 0.8873], ["O", 0.6376, 0.7836, 0.5815], ["O", 0.4857, 0.8377, 0.2682], ["O", 0.0736, 0.6592, 0.5396], ["O", 0.322, 0.3163, 0.4739], ["Ho", 0.844, 0.2151, 0.4549], ["O", 0.3781, 0.1959, 0.6786], ["Ho", 0.5201, 0.1612, 0.3955], ["Ho", 0.1965, 0.3627, 0.5388], ["O", 0.8397, 0.6983, 0.5638], ["Ho", 0.0481, 0.6887, 0.2774], ["O", 0.3836, 0.6642, 0.6615], ["O", 0.5383, 0.1409, 0.4807], ["O", 0.2188, 0.0086, 0.442], ["O", 0.3772, 0.641, 0.8937], ["O", 0.6462, 0.8455, 0.3616], ["O", 0.6271, 0.5275, 0.2807], ["Ho", 0.679, 0.1305, 0.7581], ["Ho", 0.902, 0.6915, 0.6443], ["Ho", 0.0969, 0.0336, 0.2869], ["Ho", 0.5852, 0.8625, 0.6523], ["O", 0.1329, 0.2165, 0.7077], ["O", 0.1146, 0.9965, 0.7751], ["Ho", 0.3069, 0.7413, 0.7285], ["Ho", 0.6378, 0.6167, 0.7303], ["O", 0.235, 0.3119, 0.8209], ["O", 0.4171, 0.9614, 0.352], ["Ho", 0.9519, 0.9956, 0.7234], ["Ho", 0.101, 0.8491, 0.8316], ["Ho", 0.5091, 0.5004, 0.4331], ["O", 0.7375, 0.8255, 0.7022], ["Ho", 0.1201, 0.57, 0.4678], ["O", 0.4361, 0.7101, 0.7896], ["O", 0.8822, 0.5093, 0.2269], ["Ho", 0.3235, 0.2171, 0.7576], ["Ho", 0.9609, 0.4888, 0.7102], ["H", 0.5329, 0.8127, 0.242], ["H", 0.2539, 0.2777, 0.2117], ["H", 0.7324, 0.148, 0.2283], ["H", 0.8552, 0.5236, 0.1923], ["H", 0.3164, 0.0069, 0.9127], ["H", 0.6894, 0.0352, 0.857], ["H", 0.8126, 0.6793, 0.8559], ["H", 0.3233, 0.5966, 0.9251]]}, "definitions": "The barrier for holes is the channel's valence edge less the insulator's, and that for electrons is the insulator's conduction edge less the channel's. By our own rule, the glass's valence edge passes over one filled level for every 20 anions, which in oxides usually puts it 0.2 to 0.7 eV under the highest, and with nitrogen can put it further. Its conduction edge passes over up to as many empty levels that are spread over fewer than ten atoms.", "run_times": ["r²SCAN and HSE06 on the channel in our DFT code, 2 runs (3 to 12 atoms): 8 to 30 s each on 16 vCPUs (AMD EPYC, Intel Xeon).", "melt, quench and vibrations of the glass with PET-MAD, 6 runs (95 atoms): 888 to 1,069 s each on 4 vCPUs (Intel Xeon).", "r²SCAN relaxation of the glass in our DFT code, 6 runs (95 atoms): 86 to 418 s each on 16 vCPUs (AMD EPYC).", "levels of the glass in our DFT code, once with HSE06 and twice with dielectric-dependent PBE0, 6 runs (95 atoms): 182 to 625 s each on 16 vCPUs (AMD EPYC, Intel Xeon).", "melt and quench of the film with PET-MAD, 16 runs (117 atoms): 702 to 1,841 s each on 4 vCPUs (AMD EPYC, Intel Xeon).", "relaxation of the sheet on the film with PET-MAD and D3, 16 runs (153 atoms): 161 to 527 s each on 4 vCPUs (AMD EPYC, Intel Xeon).", "r²SCAN+rVV10 relaxation of the stack in our DFT code, 16 runs (153 atoms): 70 to 202 s each on 16 vCPUs (AMD EPYC, Intel Xeon)."]}